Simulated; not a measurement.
{"formula": "Na2S2O7", "space_group": "P-1", "property": "lattice thermal conductivity", "of": {"temperature_K": 600}, "method": {"name": "the phonons' Boltzmann equation with three-phonon, four-phonon and isotope scattering, and wave-like tunnelling between branches, on forces from r²SCAN", "program": "The DFT code, phono3py 4.13 and FourPhonon 1.3, with our own scripts for the force constants", "known_error": "In our tests near 300 K, some in PBEsol, crystals that were too anharmonic for this method or had imaginary modes came out at 0.3 to 4 times the measured value."}, "notes": ["An element's sites are numbered in the order in which the structure lists them.", "Wavevectors q are in the reciprocal axes of the conventional cell.", "The remaining notes are on the crystal's structure and ground state.", "The gap in r²SCAN is typically 20 to 30% too narrow, by our tests."], "caution": "Some of these results are doubtful; see the notes after them.", "structure": {"cell": {"a": 6.751, "b": 6.818, "c": 6.861, "alpha": 83.57, "beta": 62.97, "gamma": 83.66}, "sites": [["Na", "2i", 0.1184, 0.1655, 0.255], ["Na", "2i", 0.2712, 0.3616, 0.6749], ["S", "2i", 0.2336, 0.6596, 0.2501], ["S", "2i", 0.3581, 0.8587, 0.8134], ["O", "2i", 0.0845, 0.8291, 0.35], ["O", "2i", 0.1161, 0.5101, 0.2172], ["O", "2i", 0.2061, 0.74, 0.7912], ["O", "2i", 0.2645, 0.0526, 0.8917], ["O", "2i", 0.3777, 0.5842, 0.3492], ["O", "2i", 0.4159, 0.739, 0.0096], ["O", "2i", 0.4183, 0.1437, 0.3639]], "relaxed_in": "r²SCAN", "starting_structure": "a measured one from the Crystallography Open Database"}, "values": {"conductivity_W_per_m_K": null}, "ground_state": {"method": "r²SCAN", "program": "dft", "energy_above_hull_meV_per_atom": 0, "magnetic_order": "none"}, "notes_on_the_results": {"notes": ["The conductivity isn't settled, since the calculation gives its phonons a mean width of 18.2% of their frequencies, counting none as over 100%, which is too wide for the method, whose limit is 8%. That width may be the method's error, since the crystal has stiff bonds, with phonons up to 1343 cm⁻¹, and where such bonds swing, as in a molecular ion, this method can overstate four-phonon scattering. Without four-phonon scattering, whose calculated rates are unsure once they are so high, the mean width would be 6.8%. The fitted force constants give no imaginary phonon.", "The solution itself came to 0.88 W/(m K), as a mean over directions. That and the figures below may be far off, and count as no values. In our tests, crystals that were too anharmonic mostly came out at 0.4 to 0.9 times their measured conductivities, but CuI at 4 times. The force constants were fitted to the forces in 142 randomly displaced supercells, with Born charges found by perturbation theory with r²SCAN.", "By direction, the solution came to 0.88 W/(m K) along a, 0.87 along b and 0.90 along c, and its principal values are 0.81, 0.88 and 0.96. The lowest lies 41° from b.", "The heat capacity is 2.81 MJ/(m³ K). In displacements as large as classical thermal motion's, the cubic forces are 19% of the harmonic ones. The strongest bonds set that figure, which says little of a loosely held atom. Over all the modes, most of which carry little heat, the phonons' widths are on average 18.2% of their frequencies, and would be 6.8% without four-phonon scattering. Four-phonon collisions make 43% of the scattering of those that carry the heat.", "Half of the heat is carried by phonons below 71 cm⁻¹, and nine tenths below 601, in a spectrum that reaches 1343 and whose widest gap runs from 826 to 1047. Half is carried by free paths of over 1.4 nm, in modes that hold 1.2% of the heat capacity. Half is carried by phonons that are faster than 2.3 km/s, and half by those that live longer than 0.66 ps. These medians follow whichever modes still carry the heat, so more scattering can raise them.", "By frequency, in steps of 100 cm⁻¹ from zero, the shares of the heat are 58, 9, 3, 0, 0, 19, 2 and 5%, with 4% above 800. By branch, counted from the lowest at each wavevector, the first 6 carry 17, 16, 17, 3, 3 and 2%, and the other 60 together 43%.", "These are the 8 modes with the largest shares of the heat on this mesh of 343 wavevectors, each with its number of equivalent wavevectors, its frequency, speed and lifetime, and their joint share: branch 3 at q = (1/7, 0, 1/7), ×2, 42 cm⁻¹, 5.0 km/s, 1.6 ps, 2.5%; branch 3 at q = (0, 0, 1/7), ×2, 36 cm⁻¹, 4.2 km/s, 2.3 ps, 2.4%; branch 3 at q = (1/7, 0, 0), ×2, 39 cm⁻¹, 4.9 km/s, 1.6 ps, 2.3%; branch 1 at q = (1/7, 0, 0), ×2, 18 cm⁻¹, 2.4 km/s, 6.4 ps, 2.2%; branch 2 at q = (1/7, 0, 1/7), ×2, 28 cm⁻¹, 3.6 km/s, 2.3 ps, 1.9%; branch 3 at q = (1/7, 1/7, 0), ×2, 45 cm⁻¹, 4.3 km/s, 1.6 ps, 1.5%; branch 1 at q = (0, 0, 1/7), ×2, 14 cm⁻¹, 2.2 km/s, 4.8 ps, 1.5%; branch 1 at q = (0, 1/7, 0), ×2, 16 cm⁻¹, 2.4 km/s, 4.3 ps, 1.4%. The modes nearest Γ also stand for the longer waves that the mesh misses, so their shares, and those of the lowest frequencies, depend on the mesh. The four-phonon rates are sampled at random, so the lifetime and share of a mode that is scattered mostly that way can be far off.", "It would be 34% higher without four-phonon scattering, the same with one isotope of each element, and the same by relaxation times, which treat every collision as resisting the flow. Tunnelling between modes gives 70% of it, or 0.62 W/(m K), which is left out of the shares of the heat above. Our own correction for the longest sound waves, which phono3py's mesh samples poorly, gives 4% of the conductivity. In grains of 100 nm, whose walls scatter every phonon, it is 0.87 W/(m K), or 99% as much. That includes 0.62 W/(m K) of tunnelling, which was calculated again with the walls' scattering added to the modes' widths. Of the heat in those grains, tunnelling aside, half is carried below 73 cm⁻¹ and nine tenths below 604, and the lowest three branches carry 48%. With tunnelling, the conductivity within such a grain is 0.87 W/(m K) along a, 0.86 along b and 0.89 along c. Tunnelling isn't calculated again for the mean values without four-phonon scattering and with one isotope of each element, but is held at 0.62 W/(m K).", "By the fitted force constants, the lowest optical mode at Γ is 59 cm⁻¹, with 65% of its kinetic energy on O (17% on O3 and 17% on O2), 25% on S (14% on S1 and 10% on S2) and 11% on Na; and the lowest mode of the waves that double the cell, at q = (1/2, 1/2, 1/2), is 41 cm⁻¹, with 55% of its kinetic energy on O (12% on O7 and 11% on O1), 24% on S (16% on S2) and 22% on Na (21% on Na2). A mode can be low because its atoms are heavy, so these shares needn't show which atom is held most loosely.", "At 600 K its phonons are strongly damped. Heat then also shifts their frequencies, which is left out, and can change the value by a third or more. The widths and the four-phonon share may be too high, and the conductivity too low, since the crystal has stiff bonds, with phonons up to 1343 cm⁻¹, and where such bonds swing, as in a molecular ion, this method can overstate four-phonon scattering.", "A separate calculation of its harmonic spectrum, by frozen waves, found no imaginary mode at its own wavevectors."]}, "run_times": {"this_property": ["Drawing of randomly displaced supercells: 4 s on 4 vCPUs (AMD EPYC).", "r²SCAN single point, 120 runs: from 7 s (110 atoms, 2 k-points) to 28 s (110 atoms, 2×2×2 k-mesh) on 16 vCPUs (AMD EPYC), summing to 22 min.", "r²SCAN single point, 26 runs: from 14 s to 20 s (both of those: 66 atoms, 4 k-points) on 4 vCPUs (AMD EPYC), summing to 7.5 min.", "r²SCAN DFPT permittivity and Born charges with their ground state (22 atoms, 36 k-points, further k-points of its own for the field's response): 20 s on 16 vCPUs (AMD EPYC).", "phono3py and FourPhonon, phonon Boltzmann transport with three-phonon scattering and randomly sampled four-phonon processes, after a fit of force constants to given forces (22 atoms, 343 three-phonon q-points): 20 min on 16 vCPUs (AMD EPYC).", "Together these used 12 vCPU-hours."]}}